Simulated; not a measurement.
{"formula": "BiSbO4", "space_group": "C2/c", "property": "relaxed structure and ground state", "method": {"name": "r²SCAN+rVV10", "program": "dft", "spin_orbit_shift_from": {"band gap": "r²SCAN+rVV10+SOC", "formation energy": "r²SCAN+rVV10+SOC"}, "in_general": "The crystal is relaxed with density functional theory in a plane-wave PAW code, using r²SCAN+rVV10, with spin. That is r²SCAN, a meta-GGA functional, with the nonlocal rVV10 term for dispersion forces. DFT starts from a learned potential's guess (PET-MAD or PET-OMat) where that lies near the starting structure, and from the starting structure too where the guess goes far. A few collinear magnetic orders are tried wherever a moment survives, and the relaxation keeps the starting symmetry unless such an order lowers it. All this is at 0 K, for perfectly ordered crystals, without zero-point energy, spin–orbit coupling or a Hubbard U."}, "structure": {"cell": {"a": 12.012, "b": 4.904, "c": 5.456, "beta": 105.82}, "sites": [["Bi", "4e", 0, 0.242, 0.25], ["Sb", "4c", 0.25, 0.25, 0], ["O", "8f", 0.0958, 0.0935, 0.9621], ["O", "8f", 0.1874, 0.4498, 0.6721]], "relaxed_in": "r²SCAN+rVV10", "starting_structure": "a measured one from the Crystallography Open Database", "before_relaxation": {"space_group": "C2/c", "cell": {"a": 12.029, "b": 4.878, "c": 5.452, "beta": 105.29}, "sites": [["Bi", "4e", 0, 0.2375, 0.25], ["Sb", "4c", 0.25, 0.25, 0], ["O", "8f", 0.095, 0.091, 0.966], ["O", "8f", 0.188, 0.458, 0.678]]}}, "values": {"volume_Å3_per_atom": 12.88, "density_g_per_cm3": 8.48, "formation_energy_eV_per_atom": -1.593, "cohesive_energy_eV_per_atom": 4.38, "band_gap_eV": 3.48, "least_direct_gap_eV": 3.54, "formation_energy_with_spin_orbit_eV_per_atom": -1.508, "band_gap_with_spin_orbit_eV": 3.29, "magnetic_order": "none"}, "measured": ["Measured at 293 K: a = 12.029 Å, b = 4.878 Å, c = 5.452 Å and β = 105.29° (Acta Chemica Scandinavica, 1995; COD 1558107). The relaxed volume is 0.2% larger. In the measured cell, the relaxed fractional coordinates put every atom within 0.06 Å of its measured place."], "notes_on_the_results": {"notes": ["Relaxed BiSbO₄: space group C2/c, 12 atoms in the primitive cell, 12.88 Å³ per atom, 8.48 g/cm³", "Neighbours: Bi has 8 O (4 at 2.16 to 2.30 and 4 at 2.84 to 2.93 Å). Sb has 6 O (2 at 1.96 and 4 at 2.00 Å) [SbO₆ octahedron, angles 83 to 97°]. O1 has 1 Sb at 1.96 Å and 2 Bi at 2.16 and 2.30 Å. O2 has 2 Sb at 2.00 Å (133° apart) and 2 Bi at 2.84 and 2.93 Å. The shortest Bi–Bi distance is 3.62 Å, Bi–Sb 3.62 Å and Sb–Sb 3.67 Å.", "Formation energy: −1.593 eV per atom, from rhombohedral Bi (space group R-3m), rhombohedral Sb (space group R-3m) and O₂ molecules.", "Magnetism: no moments survive from a start with parallel spins.", "Band gap (r²SCAN+rVV10): 3.48 eV, indirect, from a point near k = (0, 0.09, 0) to the zone-boundary point k = (1, 0, 0). The least direct gap is 3.54 eV, at the zone-boundary point k = (1, 0, 0). Here k is in the reciprocal axes of the conventional cell.", "Band gap in r²SCAN+rVV10, with spin–orbit coupling: 3.29 eV, against 3.48 eV without it. With it the least direct gap is 3.34 eV.", "In r²SCAN+rVV10 the coupling raises the formation energy by 0.085 eV per atom, to −1.508."]}, "run_times": {"this_calculation": ["r²SCAN+rVV10 single point, 2 runs (12 atoms): 8 s (48 k-points) and 23 s (60 k-points, spin-polarised) on 4 vCPUs (Intel Xeon).", "r²SCAN+rVV10 single point (12 atoms, 240 k-points): 5 s on 16 vCPUs (AMD EPYC).", "r²SCAN+rVV10 relaxation (12 atoms, 60 k-points, 7 steps): 9 s on 16 vCPUs (Intel Xeon).", "r²SCAN+rVV10 single point with band energies (12 atoms, 60 k-points, bands at 134 k-points): 7 s on 16 vCPUs (Intel Xeon).", "r²SCAN+rVV10 single point with band energies, 2 runs (12 atoms, 60 k-points): 9 s (bands at 27 k-points) and 11 s (bands at 10 k-points) on 4 vCPUs (Intel Xeon).", "r²SCAN+rVV10+SOC single point with band energies, 2 runs (12 atoms, 48 k-points): 5 s (bands at 13 k-points) and 6 s (with a search for the band edges over many further k-points) on 16 vCPUs (AMD EPYC).", "Together these used 12 vCPU-minutes."]}}